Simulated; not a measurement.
{"formula": "Ba3MnU2S9", "space_group": "P-3m1", "property": "altermagnetism and spin splitting", "method": {"name": "r²SCAN+rVV10", "program": "dft", "known_error": "Its classing of a given order agreed with a second analysis for all 137 antiferromagnets in our tests, so it is as sure as the calculated order and structure."}, "notes": ["The values leave out spin–orbit coupling.", "The remaining notes are on the crystal's structure and ground state.", "A partly filled 5f shell has several states in r²SCAN, and a calculation can end in one that is up to 0.1 eV per atom above the lowest, with another gap and another ranking of the magnetic orders.", "The moments on uranium are the spins alone, without the orbital moment, which opposes the spin and is usually as large or larger. The real moments on uranium, and their order, may be quite different, or they may vanish.", "r²SCAN puts the filled 5f levels of uranium too high and the empty ones too low, so the real gap may be much wider than r²SCAN's.", "r²SCAN+rVV10 can choose the wrong magnetic order, or give one to a crystal that really has none."], "structure": {"cell": {"a": 7.142, "c": 8.816}, "sites": [["Ba", "1a", 0, 0, 0], ["Ba", "2d", "1/3", "2/3", 0.3438], ["Mn", "1b", 0, 0, 0.5], ["U", "2d", "1/3", "2/3", 0.8188], ["S", "3e", 0.5, 0, 0], ["S", "6i", 0.1621, 0.8379, 0.6618]], "relaxed_in": "r²SCAN+rVV10", "starting_structure": "a calculated one from the Alexandria database"}, "values": {"is_altermagnet": false, "largest_spin_moment_within_a_sphere_μB": 4.03}, "ground_state": {"method": "r²SCAN+rVV10", "program": "dft", "energy_above_hull_meV_per_atom": 0, "magnetic_order": "antiferromagnetic"}, "notes_on_the_results": {"notes": ["In the calculated order, spins are parallel out to 4.99 Å, and opposed in all of the U–U pairs at 5.22 Å and in none at 6.97 Å. The real crystal's pattern can be another.", "It isn't an altermagnet, since a translation takes one spin's atoms to the other's, which makes the two spins' bands the same at every k-point. None of the orders that were searched is one."]}}